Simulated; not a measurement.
{"formula": "Sb8Se9S3", "space_group": "P-1", "property": "refractive index and optical absorption", "method": {"name": "r²SCAN+rVV10 by independent particles, moved to HSE06's gap, without excitons, local fields, phonons or spin–orbit coupling", "program": "dft", "known_error": "In our tests on 54 crystals with direct gaps over 1.2 eV, it missed the refractive index measured below the gap by 3% on average, while Abbe numbers were about a quarter too high, and absorption near the edge was often only half the measured."}, "notes": ["Local fields would lower the index and the absorption most for light polarised perpendicular to its chains. If p, d or f levels of Sb form a band edge, spin–orbit coupling mixes them, which can brighten a weak or forbidden transition, though not one that parity forbids, and can shrink the spread between polarisations.", "The onsets share the error of HSE06's gap. In our tests on 150 semiconductors to which it gave 1 to 4 eV, HSE06 missed the measured gap by 0.3 eV on average, and was up to about 1 eV too narrow in ionic ones.", "Coordinates of k are in the reciprocal axes of the conventional cell.", "The remaining notes are on the crystal's structure and ground state.", "Without spin–orbit coupling, a narrow gap in r²SCAN+rVV10 of a compound of Sb, Te, Hg or Tl can be too wide as well as too narrow."], "caution": "Some of these results are doubtful; see the notes after them.", "values": {"refractive_index_at_long_wavelengths": 3.7, "electronic_permittivity": 13.7, "refractive_index_at_589_nm": 4.94, "refractive_index_at_589_nm_by_polarisation": {"perpendicular to the ab plane": 4.19, "at 3° from b": 5.03, "along a": 5.51}, "birefringence_at_long_wavelengths": 0.581, "birefringence_at_589_nm": 1.316, "abbe_number": null, "onset_of_direct_absorption_at_1_per_μm_eV": 1.64, "onset_above_band_gap_eV": 0.16, "onset_of_direct_absorption_at_10_per_μm_eV": 1.98, "direct_absorption_at_589_nm_per_μm": 15, "efficiency_of_an_ideal_solar_cell_0.5_μm_thick_by_direct_absorption_percent": 26.8}, "structure": {"cell": {"a": 7.898, "b": 11.54, "c": 12.559, "alpha": 90.37, "beta": 108.2, "gamma": 90.02}, "sites": [["Sb", "2i", 0.0493, 0.0288, 0.3581], ["Sb", "2i", 0.1053, 0.171, 0.9699], ["Sb", "2i", 0.1381, 0.6721, 0.5292], ["Sb", "2i", 0.1985, 0.5413, 0.1464], ["Sb", "2i", 0.3139, 0.4683, 0.8601], ["Sb", "2i", 0.3562, 0.3255, 0.4668], ["Sb", "2i", 0.3852, 0.8298, 0.0282], ["Sb", "2i", 0.4452, 0.9642, 0.6465], ["Se", "2i", 0.0241, 0.306, 0.7915], ["Se", "2i", 0.0596, 0.4459, 0.3689], ["Se", "2i", 0.098, 0.6306, 0.9469], ["Se", "2i", 0.2277, 0.8086, 0.7103], ["Se", "2i", 0.2669, 0.1867, 0.2876], ["Se", "2i", 0.3109, 0.0521, 0.8715], ["Se", "2i", 0.3503, 0.8682, 0.4486], ["Se", "2i", 0.4382, 0.5566, 0.6272], ["Se", "2i", 0.4806, 0.6962, 0.2111], ["S", "2i", 0.1478, 0.1194, 0.5452], ["S", "2i", 0.1834, 0.9383, 0.1169], ["S", "2i", 0.3996, 0.382, 0.0477]], "relaxed_in": "r²SCAN+rVV10", "starting_structure": "an ordered model of a disordered alloy, made by putting other elements into a structure from the Materials Project or the Crystallography Open Database and relaxing it with the learned potential PET-OMat"}, "ground_state": {"method": "r²SCAN+rVV10", "program": "dft", "energy_above_hull_meV_per_atom": 3, "magnetic_order": "none"}, "notes_on_the_results": {"notes": ["Every transition is moved up by 0.33 eV, which makes the least direct gap 1.58 eV, as in HSE06. The band gap in HSE06 is 1.48 eV, and without phonons nothing is absorbed between the two.", "The transition across r²SCAN+rVV10's least direct gap, at a point near k = (0, 0.25, −0.08), is weak: its Kane energy 2|p|²/m is 0.18 eV, as a mean over polarisations. The first transition at that point whose mean Kane energy is 1 eV or more lies 0.15 eV higher.", "Some polarisation reaches 1 per μm at 1.60 eV, and at 1.82 eV all of them do, a spread of 0.22 eV. The first polarisation lies at 15° from b and the last at 3° from a, 90° apart.", "Up to 9 eV, the mean ε₂, smoothed, has a peak of 24 at 3.1 eV.", "Light of 589 nm lies above the direct gap, so the index there is the real part of a complex one, which we haven't tested and which can change fast with the wavelength. The mean index rises by 0.2360 from 656 to 486 nm, for an Abbe number of 16.7, which doesn't count, since the crystal absorbs at or near those wavelengths.", "Sunlight (AM1.5G) offers 29.5 mA/cm² above the band gap of 1.48 eV, of which a film 500 nm thick on a mirror, with no reflection at its front, absorbs 24.6 by direct transitions. With only the radiative loss of a perfect absorber with that gap, a film's efficiency would be 26.8%.", "Spin–orbit coupling, which is left out, narrows the least direct gap by 0.09 eV, and may move the onsets by as much."]}, "run_times": {"this_property": ["HSE06 single point with band energies (40 atoms, 6 k-points, bands at 9 k-points): 2.2 min on 32 vCPUs (AMD EPYC).", "r²SCAN+rVV10 single point with independent-particle optics, 2 runs (40 atoms, 20 k-points): 70 s (1 k-point for the optics, 61 empty bands) and 79 min (193 empty bands) on 16 vCPUs.", "Together these used 23 vCPU-hours."]}}